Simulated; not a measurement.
{"formula": "Pd14CuAg", "space_group": "Amm2", "property": "relaxed structure and formation energy", "method": {"name": "r²SCAN", "program": "dft", "known_error": "On alloys and other crystals with few anions or none in our tests, it missed measured formation enthalpies by 0.05 eV per atom and volumes by 1.5% on average. Its competing phases and elements may have used any of our builds. Put on one zero, their energies agreed within 0.13 meV per atom in nine of ten, but about one magnetic run in fifty ended in another state."}, "notes": ["A learned potential took the relaxation's first steps, and DFT finished it. No distortion of lower symmetry was looked for, except any that an order of spins or orbitals brings, so the crystal may be unstable against one.", "The hull is built from a list of measured and predicted phases of these elements, in the same method. Most of those were relaxed by a learned potential and then loosely by DFT, which in a few left the potential's cell as it was.", "In our tests the cohesive energies of 22 transition metals missed by 0.4 eV per atom on average, and a compound carries its elements' errors in proportion.", "The states at the Fermi level are averaged over about 0.1 eV.", "A label such as Pd1 counts that element's sites, in the structure's order.", "The formation energy is relative to fcc Pd (ferromagnetic in r²SCAN, unlike the real metal; the moments lower that metal by about 10 meV per Pd atom), fcc Cu and fcc Ag.", "Our list of phases has no other structure of this formula, so none was compared."], "caution": "Some of these results are doubtful; see the notes after them.", "structure": {"cell": {"a": 9.078, "b": 5.496, "c": 9.571}, "sites": [["Pd", "2a", 0, 0, 0], ["Pd", "2a", 0, 0, 0.4992], ["Pd", "4c", 0.2486, 0, 0.6641], ["Pd", "4c", 0.2549, 0, 0.1661], ["Pd", "4d", 0, 0.2493, 0.2497], ["Pd", "4e", 0.5, 0.249, 0.5776], ["Pd", "8f", 0.252, 0.2477, 0.4145], ["Cu", "2b", 0.5, 0, 0.3288], ["Ag", "2b", 0.5, 0, 0.8274]], "relaxed_in": "r²SCAN", "before_relaxation": {"source": "a calculated one from the Alexandria database", "space_group": "Amm2", "cell": {"a": 9.206, "b": 5.544, "c": 9.677}, "sites": [["Pd", "2a", 0, 0, 0], ["Pd", "2a", 0, 0, 0.4992], ["Pd", "4c", 0.2486, 0, 0.6633], ["Pd", "4c", 0.2545, 0, 0.1653], ["Pd", "4d", 0, 0.2494, 0.2499], ["Pd", "4e", 0.5, 0.2492, 0.5765], ["Pd", "8f", 0.2517, 0.2478, 0.4139], ["Cu", "2b", 0.5, 0, 0.3277], ["Ag", "2b", 0.5, 0, 0.8263]]}}, "values": {"formation_energy_eV_per_atom": -0.001, "energy_above_hull_meV_per_atom": 24, "cohesive_energy_eV_per_atom": 4.01, "band_gap_eV": 0.0, "states_at_fermi_level_per_eV_per_atom": 1.07, "unenhanced_sommerfeld_coefficient_mJ_per_K2_per_mol_of_atoms": 2.51, "density_g_per_cm3": 11.55, "volume_Å3_per_atom": 14.92, "magnetic_order": "ferromagnetic", "kind_of_order_is_decided_in_this_method": true, "net_moment_μB_per_formula_unit": 4.75, "dimensions_of_bonding": 3, "is_polar": true, "nearest_neighbours_Å": {"Pd–Cu": 2.72, "Pd–Pd": 2.72, "Cu–Ag": 2.75}, "neighbours": {"Pd1, Pd2 and Pd5": "12 Pd at 2.74 to 2.81 Å [anticuboctahedron]", "Pd3": "11 Pd (5 at 2.75, 4 at 2.77 and 2 at 2.79 Å) and 1 Ag at 2.77 Å [cuboctahedron]", "Pd4": "1 Cu at 2.72 Å and 11 Pd at 2.74 to 2.81 Å [cuboctahedron]", "Pd6": "8 Pd at 2.74 to 2.79 Å, 2 Cu at 2.75 and 2.77 Å and 2 Ag at 2.76 Å [anticuboctahedron]", "Pd7": "10 Pd at 2.72 to 2.80 Å, 1 Cu at 2.76 Å and 1 Ag at 2.77 Å [cuboctahedron]", "Cu": "10 Pd at 2.72 to 2.77 Å and 2 Ag at 2.75 Å [anticuboctahedron]", "Ag": "2 Cu at 2.75 Å and 10 Pd (4 at 2.76 and 6 at 2.77 Å) [anticuboctahedron]"}, "lowest_mixture_of_other_formulas": [{"formula": "Pd", "share_of_atoms": 0.75}, {"formula": "PdAg", "space_group": "R-3m", "share_of_atoms": 0.125, "formation_energy_eV_per_atom": -0.076, "structure_is_from": "the Materials Project"}, {"formula": "PdCu", "space_group": "Pm-3m", "share_of_atoms": 0.125, "formation_energy_eV_per_atom": -0.124, "structure_is_from": "the Materials Project"}], "energy_above_that_mixture_meV_per_atom": 24}, "notes_on_the_results": {"notes": ["DFT often gives a metal weak moments that the real one lacks, so this one's may not be real."]}, "run_times": {"relaxation_and_ground_state": ["The learned potential PET-MAD, first guess at the structure, which DFT may not use (16 atoms): 15 s on 4 vCPUs (AMD EPYC).", "r²SCAN single point, 2 runs (16 atoms): 43 s (128 k-points, light settings) and 65 s (48 k-points, spin-polarised) on 4 vCPUs (Intel Xeon).", "r²SCAN single point, 30 runs (spin-polarised): from 21 s (16 atoms, 128 k-points, light settings) to 6.9 min (32 atoms, 480 k-points) on 16 vCPUs, summing to 28 min.", "r²SCAN relaxation, 2 runs (spin-polarised, 4 steps): 82 s (16 atoms, 180 k-points) and 8.7 min (32 atoms, 480 k-points) on 16 vCPUs (Intel Xeon).", "r²SCAN single point, 24 runs (spin-polarised, light settings): from 1.7 min (16 atoms, 128 k-points) to 6.2 min (32 atoms, 64 k-points) on 16 vCPUs, summing to 1.7 h.", "r²SCAN single point with band energies (16 atoms, 960 k-points, bands at 188 k-points, spin-polarised): 3.9 min on 16 vCPUs (Intel Xeon).", "Together these used 39 vCPU-hours."]}}